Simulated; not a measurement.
{"formula": "Zr6CO", "space_group": "P-31c", "property": "plasma frequency and Fermi velocity", "method": {"name": "r²SCAN", "program": "The DFT code and BoltzTraP2 26.3.1", "known_error": "In our tests on 28 metals, its plasma frequencies missed the measured ones by 13% in the median and were mostly too high, most of all in the magnets Fe and FeSn, at 1.7 and 2.6 times the measured."}, "notes": ["BoltzTraP2 interpolated the bands from 208 irreducible k-points. The sums over the Fermi surface are at 300 K, without spin–orbit coupling. The plasma frequency is Drude's, unscreened. All electrons are taken to have one mean free path λ, which isn't calculated. Correlations that make electrons heavier are left out."], "values": {"plasma_frequency_eV": 2.04, "rms_fermi_velocity_1e5_m_per_s": 2.49, "resistivity_times_mean_free_path_1e-16_ohm_m2": 30.3, "lowest_plasma_frequency_eV": 1.94, "highest_plasma_frequency_eV": 2.24, "resistivity_times_mean_free_path_along_best_axis_1e-16_ohm_m2": 25.8, "resistivity_times_mean_free_path_along_worst_axis_1e-16_ohm_m2": 33.2}, "structure": {"cell": {"a": 5.696, "c": 10.587}, "sites": [["Zr", "12i", 0.0146, 0.3362, 0.1242], ["C", "2c", "1/3", "2/3", 0.25], ["O", "2b", 0, 0, 0]], "relaxed_in": "r²SCAN", "starting_structure": "a calculated one from the Alexandria database"}, "ground_state": {"method": "r²SCAN", "program": "dft", "energy_above_hull_meV_per_atom": 40, "magnetic_order": "none"}, "notes_on_the_results": {"notes": ["The plasma frequency is 1.94 eV in the ab plane and 2.24 along c, with a root mean square of 2.04. On their own k-mesh, these sums have 0.48 states per eV and atom at the Fermi level.", "The resistivity times λ is 33.2 × 10⁻¹⁶ Ω m² in the ab plane and 25.8 along c, with a harmonic mean of 30.3."]}, "run_times": {"this_property": ["r²SCAN single point with band energies, 5 runs (16 atoms, 196 k-points): from 10 s (bands at 40 k-points) to 39 s (bands at 320 k-points) on 16 vCPUs (AMD EPYC), summing to 2.1 min.", "BoltzTraP2, band interpolation and Boltzmann transport, 3 runs (16 atoms, 10 bands): from 3 s (40 irreducible k-points) to 3 s (208 irreducible k-points) on 4 vCPUs (AMD EPYC), summing to 9 s.", "Together these used 34 vCPU-minutes."]}}